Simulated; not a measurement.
{"formula": "Ag2O3", "space_group": "Fdd2", "property": "Raman spectrum", "method": {"name": "harmonic modes at Γ, from force constants, Born charges and Raman tensors by perturbation theory in r²SCAN, with Placzek's formula for a powder's areas at 532 nm and 300 K, off resonance", "program": "The DFT code, with our own scripts for the modes, their symmetries and their areas", "known_error": "In our tests on 40 insulators, half of 110 measured Raman lines were met within 1.4%, and nine in ten within 7%; the line of largest area was the one that is measured strongest in 8 of 10 crystals (whose spectra we took from memory), and no efficiency was set against a measured one."}, "notes": ["Strongest means of largest area. Widths aren't calculated, and a narrow line may stand taller.", "Stability away from Γ wasn't calculated.", "The remaining notes are on the crystal's structure and ground state.", "In our tests on oxides and fluorides of Cu or Ag that is beyond divalent, the gap in r²SCAN was typically 45 to 65% narrower than HSE06's, which may itself be too wide."], "caution": "Some of these results are doubtful; see the notes after them.", "structure": {"cell": {"a": 10.497, "b": 12.904, "c": 3.694}, "sites": [["Ag", "16b", 0.1175, 0.2035, 0], ["O", "8a", 0, 0, 0.0864], ["O", "16b", 0.0173, 0.3323, 0.1198]], "relaxed_in": "r²SCAN", "starting_structure": "a measured one from the Crystallography Open Database"}, "values": {"lines_allowed_by_symmetry": 27, "strongest_line_cm-1": 352, "strongest_line_percent_of_area": 34, "strongest_line_efficiency_1e-9_per_cm_per_sr": 14000, "total_efficiency_1e-9_per_cm_per_sr": 41000, "lines": [{"frequency_cm-1": 108, "symmetry": "A2", "area_percent_of_strongest": "<1", "kinetic_energy_and_motion": "Ag 93%"}, {"frequency_cm-1": 199, "symmetry": "A1", "area_percent_of_strongest": 20, "kinetic_energy_and_motion": "Ag 88%"}, {"frequency_cm-1": 352, "symmetry": "A1", "area_percent_of_strongest": 100, "kinetic_energy_and_motion": "O 94%"}, {"frequency_cm-1": 479, "symmetry": "A1", "area_percent_of_strongest": 20, "kinetic_energy_and_motion": "O 99%; stretches Ag–O"}, {"frequency_cm-1": 532, "symmetry": "A1", "area_percent_of_strongest": 89, "kinetic_energy_and_motion": "O 82%, Ag 18%; stretches Ag–O"}, {"frequency_cm-1": 546, "symmetry": "A2", "area_percent_of_strongest": 10, "kinetic_energy_and_motion": "O 91%; stretches Ag–O"}, {"frequency_cm-1": 554, "symmetry": "B2", "area_percent_of_strongest": 11, "kinetic_energy_and_motion": "O 89%; stretches Ag–O"}, {"frequency_cm-1": 576, "symmetry": "B1", "area_percent_of_strongest": 6, "kinetic_energy_and_motion": "O 81%, Ag 19%; stretches Ag–O"}, {"frequency_cm-1": 578, "symmetry": "A1", "area_percent_of_strongest": 9, "kinetic_energy_and_motion": "O 89%; stretches Ag–O"}, {"frequency_cm-1": 578, "symmetry": "B2", "area_percent_of_strongest": 2, "kinetic_energy_and_motion": "O 85%, Ag 15%; stretches Ag–O"}], "other_lines_cm-1": [126, 133, 158, 164, 185, 219, 240, 249, 273, 324, 365, 377, 499, 505, 525, 546, 548], "optical_modes_by_where_symmetry_allows_them": {"Raman": "7A2", "Raman and infrared": "6A1 + 7B1 + 7B2"}, "mean_electronic_permittivity": 11.37}, "ground_state": {"method": "r²SCAN", "program": "dft", "energy_above_hull_meV_per_atom": 86, "magnetic_order": "none"}, "notes_on_the_results": {"notes": ["Of the 27 lines, 10 are described in full. What is described has about 92% of the area, and takes in the 8 strongest.", "The line at 532 cm⁻¹ is 89% as strong as the strongest, so a small error could make them change places.", "With a least direct gap of only 0.89 eV in r²SCAN, the Raman strengths are rough, and in our test a gap of 1.2 eV gave ZnO the wrong strongest line. They grow fast as a gap narrows, so any error in the gap shows in them, and a laser of 2.33 eV that is near the real gap, or above it, gives other strengths, by resonance.", "Polar modes are given at their transverse frequencies, with only the Raman area that is scattered near those. Their longitudinal and oblique waves scatter at other frequencies, up to 615 cm⁻¹, and are left out of the lines, the total and the shares."]}, "run_times": {"this_property": ["r²SCAN DFPT Γ-point phonons, permittivity and Born charges with their ground state (10 atoms, 192 k-points, 192-point k-mesh for the field's response in a reduced basis): 6.0 min on 16 vCPUs (AMD EPYC).", "r²SCAN DFPT Raman tensors and χ⁽²⁾ with their ground state (10 atoms, 81 k-points, 576-point k-mesh for the field's response in a reduced basis): 29 min on 16 vCPUs (AMD EPYC).", "Together these used 9.3 vCPU-hours."]}}